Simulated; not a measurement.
{"formula": "Y3Zr4", "space_group": "P6_3/m", "property": "electric field gradients and quadrupole couplings", "method": {"name": "r²SCAN", "program": "dft", "known_error": "In our tests on 74 crystals, 83 quadrupole couplings of various elements lay typically 10% from the measured ones, and within 25% four times in five, though small ones can be far off."}, "notes": ["The gradients are for atoms at rest. Vzz is the tensor's principal value of largest size. A coupling is the size of eQVzz/h, for the isotope's tabulated quadrupole moment Q (Stone, IAEA, INDC(NDS)-0833, 2021). A site's number counts its element's sites in the structure's order."], "caution": "Some of these results are doubtful; see the notes after them.", "structure": {"cell": {"a": 9.079, "c": 5.291}, "sites": [["Y", "6h", 0.0584, 0.2571, 0.25], ["Zr", "2c", "1/3", "2/3", 0.25], ["Zr", "6h", 0.499, 0.3921, 0.25]], "relaxed_in": "r²SCAN", "starting_structure": "a calculated one from the Open Quantum Materials Database"}, "values": {"sites": {"Y": {"Vzz_1e21_V_per_m2": 8.14, "asymmetry": 0.1}, "Zr1": {"Vzz_1e21_V_per_m2": 0.03}, "Zr2": {"Vzz_1e21_V_per_m2": -5.22, "asymmetry": 0.1, "Vzz_axis": "at right angles to c (towards a neighbouring Zr)", "isotope": "91Zr", "quadrupole_coupling_size_MHz": 22.2, "highest_NQR_line_MHz": 6.65}}}, "ground_state": {"method": "r²SCAN", "program": "dft", "energy_above_hull_meV_per_atom": 95, "magnetic_order": "none"}, "notes_on_the_results": {"notes": ["At Zr1, a coarser mesh of k-points changes the gradient by 88%.", "At Y, a coarser mesh of k-points may change the gradient by up to a quarter, or by 0.04 × 10²¹ V/m² where it is small.", "At Zr1 the asymmetry comes out as 0.00, with Vzz along c, and 91Zr's coupling and highest NQR line as 0.112 and 0.033 MHz. Only Vzz is given as a value, and it shows only that the gradient is near zero, since in a metal so small a one may be mostly the k-mesh's noise."]}, "run_times": {"this_property": ["r²SCAN single point with electric field gradients, 2 runs (14 atoms): 12 s (588 k-points) and 12 s (360 k-points) on 16 vCPUs (AMD EPYC)."]}}